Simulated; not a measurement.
{"material": "amorphous Y₂O₃", "defect": "Zn in place of Y", "method": "These results are calculated by density functional theory, in the hybrid HSE06 unless a key names another functional. The film is modelled by 6 periodic cells, with no surface, which were chosen from 12 for a low energy and a wide gap. First the learned potential PET-MAD-S 1.6 quenched them from the melt at about 600 K/ps, with springs to keep hot anions from pairing. r²SCAN then aged each by keeping whichever of over 100 local disturbances lowered it, and r²SCAN+rVV10 relaxed it to zero stress. Plain r²SCAN then relaxed its atoms once more. Each site is a random Y atom of a cell. The film only relaxes about the defect, and isn't melted or annealed with it, so an impurity that was there during growth may be bonded otherwise. Our plane-wave PAW DFT code relaxed each charge at fixed volume and spin, first in r²SCAN (500 eV) from distorted starts and from the neighbouring charges' structures, and then in HSE06 (450 eV) from the best of those, at the k-point (¼, ¼, ¼), with Γ too for the band edges. Spin–orbit coupling and zero-point motion are left out. Charged cells have Kumagai and Oba's correction, and vertical levels that of Gake et al., both in our own code, with the film's dielectric constants from perturbation theory in r²SCAN, at Γ in one to three of its cells.", "known_error": "In our tests, mostly on vacancies, H and main-group guests in oxides and nitrides, a site's thermodynamic level in HSE06 moved by 0.05 eV in VASP at the same structures (root mean square), by 0.2 in a cell four times as large, and by 0.2 with 60% more starts, which moved a mean of six sites by 0.1. Most hardly moved, and a few by 1 eV or more. Those starts moved HSE06's vertical levels by 0.4 eV, and formation energies in both HSE06 and r²SCAN by 0.2, apart from two sites in Si₃N₄. Where we compared them, HSE06's gaps of such cells lay from about 1.5 eV under measured ones (SiO₂ and AlN) to about 1 over (Nb₂O₅), so whether a level near an edge is in a real film's gap isn't settled.", "check_against_measurements": "In HSE06, eleven vertical levels in amorphous oxides were 0.9 eV from measured absorption, photoemission and detrapping energies (root mean square), which misses our bar of 0.6, though an absorption also has the attraction that these leave out. The error in a change was 1.2 eV, against 2.1 for predicting none. HSE06's thermodynamic levels in two silicate glasses failed against redox potentials in melts: under 80% of pairs were in order, and changes were worse than predicting none. A melt compensates each charge and these cells don't, and the errors follow the defect's charge, by about 1 eV for each unit.", "definitions": "A level is the Fermi level at which two relaxed charges are equal in energy, whatever barrier lies between them. A vertical level keeps the atoms of its first charge, and has no attraction between electron and hole. Each method's edges are its own highest filled and lowest empty levels of the same cell with nothing added. They can be tail states, and they and the film's own traps can lie on the miscoordinated atoms that a fast quench leaves. U is the level at which a charge gains an electron less that at which it loses one. It is given only at sites where every carrier is on or beside the defect, and the spin on the Zn changes in both steps with no bond between anions made or broken, so its mean needn't be the difference of the mean levels. A carrier counts as spread if under about half of it lies in a sphere of 15 atoms' volume. So small a cell can't hold a shallow, hydrogen-like state. A state with no unpaired electron is spin-restricted. Each method has its own state of each charge, which is the lowest that it found, except that one with a spread carrier has to be 0.7 eV lower to count, and one with a carrier trapped elsewhere 0.5 eV. Charges that weren't tried can be lower, as the film itself can trap further carriers. A bond is any contact within 0.45 Å of the covalent radii's sum that no third atom bridges at over 80°. Formation energies have the Fermi level at the method's own valence edge, and exchange atoms with hcp Zn and hcp Y. They leave out what the glass itself gained, where undoing the defect shows a gain. If the Zn held all the change, its formal valence would be the charge plus 3. An atom's spin or share is that in its Voronoi cell.", "charges_tried": ["0", "−1"], "site": "1 of 6", "place_angstrom": [10.55, 3.02, 7.24], "bonds_of_the_Y_that_was_there_in_r2scan": "O at 2.14, O at 2.20, O at 2.22, O at 2.25, O at 2.25 Å", "the_host_cells_atoms_by_number_of_bonds_in_r2scan": {"O": {"3": 5, "4": 50, "5": 8}, "Y": {"5": 7, "6": 25, "7": 10}}, "structure_before_relaxing_made_from_the_r2scan_host": {"lattice_angstrom": [[11.447, -0.63, -0.244], [-0.638, 11.466, -0.022], [-0.244, -0.023, 11.673]], "positions_angstrom": {"O1": [-1.3, 8.05, 9.41], "O2": [4.0, 6.81, 1.07], "O3": [8.8, 2.86, 5.85], "O4": [5.78, 7.63, 10.73], "O5": [1.81, 8.59, 10.9], "O6": [0.43, 0.44, 5.36], "O7": [6.65, 5.48, 5.06], "O8": [5.07, 10.52, 9.45], "O9": [8.83, 3.55, 8.6], "O10": [-0.7, 9.16, 1.56], "O11": [3.19, 5.46, 10.07], "O12": [2.24, 10.98, 5.9], "O13": [8.28, -0.29, 6.14], "O14": [6.26, 0.09, 3.66], "O15": [3.52, 0.38, 0.17], "O16": [0.03, 3.44, 5.48], "O17": [-0.06, -0.43, 8.0], "O18": [3.64, 8.21, 5.31], "O19": [1.57, 3.21, 3.0], "O20": [1.84, 8.87, 2.62], "O21": [0.8, 0.23, 2.47], "O22": [4.72, 2.77, 2.0], "O23": [3.01, 5.08, 6.77], "O24": [7.94, 8.95, 0.89], "O25": [8.37, 0.71, 9.54], "O26": [5.53, 4.9, 7.53], "O27": [2.99, 2.26, 8.83], "O28": [9.39, 0.52, 3.33], "O29": [6.64, 1.1, 11.92], "O30": [5.51, 8.12, 3.34], "O31": [0.7, 2.22, -0.08], "O32": [1.08, 6.11, 1.84], "O33": [-0.35, 8.97, 4.67], "O34": [5.81, 2.56, 5.43], "O35": [0.27, 5.18, 10.81], "O36": [4.89, 10.85, 6.35], "O37": [9.27, 5.97, 3.02], "O38": [9.59, -0.06, 0.45], "O39": [6.35, 5.49, 1.85], "O40": [11.61, 1.63, 8.48], "O41": [9.11, 3.28, -0.02], "O42": [0.09, 5.55, 8.01], "O43": [2.23, 10.83, 8.69], "O44": [5.15, 9.82, 0.6], "O45": [5.81, 1.82, 8.56], "O46": [5.98, 4.23, 10.79], "O47": [6.59, 8.0, 6.32], "O48": [10.36, 3.0, 2.43], "O49": [-0.21, 10.53, -0.76], "O50": [1.36, 8.22, 7.58], "O51": [3.91, 5.42, 4.12], "O52": [2.92, 2.34, 5.83], "O53": [8.22, 9.22, 4.02], "O54": [7.69, 6.01, 8.68], "O55": [8.14, 9.51, 9.65], "O56": [3.49, 0.3, 3.05], "O57": [7.76, 3.11, 3.06], "O58": [9.33, 6.18, -0.13], "O59": [0.42, 6.11, 4.71], "O60": [4.09, 7.62, 8.34], "O61": [9.28, 5.51, 5.91], "O62": [2.62, 3.92, 0.46], "O63": [9.37, 8.07, 6.42], "Y64": [1.16, 10.48, 4.11], "Y65": [1.22, 10.2, 0.86], "Y66": [7.77, 1.39, 4.68], "Y67": [0.34, 4.14, 1.16], "Y68": [1.62, 0.89, 7.28], "Y69": [4.86, 6.48, 6.02], "Y70": [3.28, 9.46, 7.07], "Y71": [6.36, 11.52, 7.91], "Y72": [11.13, 6.74, 6.16], "Y73": [5.57, 5.92, 9.46], "Y74": [9.8, 5.29, 9.64], "Y75": [4.41, 0.82, 4.96], "Y76": [7.59, 4.46, 6.9], "Y77": [2.62, 1.95, 1.62], "Y78": [8.35, 4.93, 1.28], "Y79": [1.99, 4.41, 4.89], "Y80": [5.32, 0.27, 1.66], "Y81": [4.69, 4.58, 0.61], "Y82": [-2.12, 10.66, 2.46], "Y83": [8.75, 1.7, 1.48], "Y84": [0.02, 1.93, 3.84], "Y85": [0.39, 9.52, 9.13], "Y86": [8.13, 7.09, 4.72], "Y87": [9.85, 4.14, 4.25], "Y88": [2.1, 6.53, 0.02], "Y89": [10.53, 0.22, 10.05], "Y90": [3.43, 7.42, 3.22], "Y91": [7.4, 2.61, 10.11], "Y92": [9.57, 10.1, 5.76], "Y93": [6.12, 7.79, 1.3], "Y94": [7.08, 10.56, -0.57], "Y95": [2.21, 6.3, 8.28], "Y96": [4.32, 3.16, 7.29], "Y97": [4.16, 0.7, 9.82], "Y98": [1.54, 3.42, 10.1], "Y99": [4.05, 8.82, 10.4], "Y100": [8.08, 8.0, 8.1], "Y101": [6.09, 9.63, 4.83], "Y102": [5.78, 4.07, 3.63], "Y103": [9.33, 8.27, 11.15], "Y104": [-0.12, 7.55, 2.96], "Zn105": [10.55, 3.02, 7.24]}}, "gap_in_hse06_ev": 5.4, "gap_in_r2scan_ev": 4.39, "levels": [{"charges": "0/−1", "above_valence_edge_in_hse06_ev": 1.11, "below_conduction_edge_in_hse06_ev": 4.3, "above_valence_edge_in_r2scan_ev": 0.41, "notes_on_hse06": ["Here the spin changes on the atoms beside the Zn, and hardly on the Zn itself."]}], "vertical_levels": [{"from_charge": "0", "to_charge": "−1", "above_valence_edge_in_hse06_ev": 2.84, "below_conduction_edge_in_hse06_ev": 2.56}, {"from_charge": "−1", "to_charge": "0", "above_valence_edge_in_hse06_ev": -0.09, "below_conduction_edge_in_hse06_ev": 5.5, "notes_on_hse06": ["Here it lies within the valence band."]}], "states_in_hse06": [{"charge": "0", "unpaired_electrons": 1, "carriers": "on or beside the defect", "lowest_of_the_charges_tried_at_fermi_levels": "below 1.11 eV", "formation_energy_in_r2scan_ev": 7.09, "bonds_of_the_added_Zn": "O at 1.95, O at 2.04, O at 2.05, O at 2.06 Å", "atoms_with_most_spin": [{"atom": "O9", "spin": 0.69, "from_the_added_atom_angstrom": 2.9, "bonds": "Y at 2.26, Y at 2.27, Y at 2.29 Å"}, {"atom": "O54", "spin": 0.29, "from_the_added_atom_angstrom": 4.4, "bonds": "Y at 2.16, Y at 2.40, Y at 2.42, Y at 2.43 Å"}], "other_minima": [{"uncorrected_energy_over_this_in_hse06_ev": 0.15, "unpaired_electrons": 1, "carriers": "some trapped elsewhere in the film"}, {"uncorrected_energy_over_this_in_hse06_ev": 0.43, "unpaired_electrons": 1}], "unpaired_electrons_tried_in_either_method": [1], "starts": {"HSE06": 3, "r²SCAN": 9}, "largest_force_ev_per_angstrom": 0.025, "relaxed_positions_of_atoms_that_moved_over_0.15_angstrom": {"O3": [9.0, 2.86, 5.99], "O9": [8.48, 3.73, 8.75], "O12": [2.19, 11.1, 5.98], "O16": [0.2, 3.28, 5.54], "O17": [0.04, -0.28, 8.0], "O27": [2.85, 2.14, 8.74], "O31": [0.54, 2.28, -0.24], "O34": [5.95, 2.57, 5.54], "O40": [11.46, 1.83, 8.33], "O41": [8.89, 3.27, 0.06], "O43": [2.53, 10.4, 8.99], "O46": [5.69, 4.13, 10.68], "O52": [3.03, 2.42, 5.75], "O57": [7.81, 3.12, 3.2], "O62": [2.62, 3.78, 0.4], "Y68": [1.36, 1.29, 7.03], "Y73": [5.42, 5.88, 9.43], "Y89": [10.5, 0.28, 9.9], "Y91": [7.19, 2.57, 10.26], "Y99": [3.97, 8.91, 10.28], "Zn105": [10.73, 3.12, 7.07]}}, {"charge": "−1", "unpaired_electrons": 0, "lowest_of_the_charges_tried_at_fermi_levels": "above 1.11 eV", "formation_energy_in_r2scan_ev": 7.5, "correction_included_in_hse06_ev": 0.19, "bonds_of_the_added_Zn": "O at 1.95, O at 2.07, O at 2.12, O at 2.15 Å", "unpaired_electrons_tried_in_either_method": [0], "starts": {"HSE06": 1, "r²SCAN": 8}, "largest_force_ev_per_angstrom": 0.012, "relaxed_positions_of_atoms_that_moved_over_0.15_angstrom": {"O3": [8.95, 2.86, 5.94], "O6": [0.36, 0.41, 5.22], "O16": [0.2, 3.24, 5.56], "O17": [0.04, -0.29, 7.96], "O27": [2.87, 2.16, 8.74], "O40": [11.46, 1.8, 8.39], "O43": [2.54, 10.41, 9.0], "O46": [5.81, 4.17, 10.67], "Y68": [1.3, 1.37, 7.01], "Y87": [10.03, 4.12, 4.41], "Y99": [3.96, 8.92, 10.29], "Zn105": [10.43, 3.1, 7.36]}}]}